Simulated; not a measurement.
{"formula": "MnNiSb", "space_group": "F-43m", "property": "sound speeds, the Debye temperature, and rough estimates of the thermal conductivity", "method": {"name": "Christoffel's equation for sound, starting from the crystal as relaxed in r²SCAN+D4", "program": "dft", "run_in": "r²SCAN+D4", "by_quantity": ["Debye temperature, longitudinal speed of sound, transverse speed of sound: r²SCAN+D4, from the elastic constants"], "in_general": "The elastic constants, from strained cells in the ground state's own method, give the speeds and the Debye temperature. Cahill's model gives the conductivity of a glass, and Slack's formula a rough one for the crystal, with no scattering calculated and the anharmonicity guessed from Poisson's ratio. In our test on 51 measured crystals, with r²SCAN's elastic constants, Slack's was typically off by a factor of 2.6, either way. The ground state's own program gives the stresses. Our own scripts fit the elastic constants to them, and apply the published formulas."}, "structure": {"cell": {"a": 5.869}, "sites": [["Mn", "4a", 0, 0, 0], ["Ni", "4c", 0.25, 0.25, 0.25], ["Sb", "4b", 0.5, 0.5, 0.5]], "relaxed_in": "r²SCAN+D4", "starting_structure": "a measured one from the Crystallography Open Database"}, "values": {"longitudinal_sound_speed_of_a_polycrystal_in_km/s": 4.96, "shear_sound_speed_of_a_polycrystal_in_km/s": 2.73, "Debye_mean_of_the_sound_speeds_in_km/s": 3.04, "highest_sound_speed_in_any_direction_in_km/s": 5.03, "lowest_sound_speed_in_any_direction_in_km/s": 2.6, "acoustic_impedance_of_a_polycrystal_in_MRayl": 38.4, "Debye_temperature_from_the_elastic_constants_in_K": 353, "least_lattice_thermal_conductivity_at_300_K_by_Cahill's_model_in_W/(m_K)": 0.8, "lattice_thermal_conductivity_at_300_K_by_Slack's_formula_in_W/(m_K)": null}, "notes_on_the_results": {"notes": ["Sound, from the elastic constants by the DFT code's r²SCAN+D4: in a polycrystal 4.96 km/s lengthwise and 2.73 in shear, from a bulk modulus of 114 GPa, a shear modulus of 57.5 GPa and a density of 7.73 g/cm³. Its acoustic impedance is 38.4 MRayl.", "The three waves' speeds in km/s are 4.87, 2.82 and 2.82 along a. Over all directions they range from 2.60 to 5.03.", "Debye temperature: 353 K, from a mean speed of 3.04 km/s, which is over the single crystal's directions and weights the slowest waves most.", "Cahill's model gives 0.80 W/(m K) at 300 K for the conductivity that its lattice would have as a glass, which is roughly the least that it could have.", "In r²SCAN+D4 it is a metal, whose electrons carry and scatter heat, so Slack's estimate is left out.", "A scan of these strained cells with the program dftd4 found no sharp step in D4."]}, "run_times": {"this_calculation": ["r²SCAN+D4 relaxation in a fixed cell for the elastic constants, 3 runs (3 atoms, 18×18×18 k-mesh, spin-polarised): from 15 s (1 step) to 2.1 min (4 steps) on 16 vCPUs (AMD EPYC), summing to 4.3 min.", "dftd4, D4 dispersion coefficients under strain (3 atoms): 1 s on 4 vCPUs (Intel Xeon).", "Together these used 68 vCPU-minutes."]}}